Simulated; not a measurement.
{"material": "amorphous In₅₃Ga₂₁Zn₁₆Sn₁₀ oxide", "nominal_atomic_percent": {"Ga": 8.5, "In": 21.46, "O": 59.51, "Sn": 4.05, "Zn": 6.48}, "how_its_cells_were_made": "The learned potential PET-MAD-S 1.6 cooled 6 melts of about 100 atoms (starting temperature 3000 to 3600 K) at 66 to 200 K/ps, with its pressure corrected to DFT's, to 45% of their starting temperature, and then to 300 K in a few ps. VASP, in r²SCAN+rVV10 without spin, then relaxed each glass's atoms and volume at 0 K. Springs kept the hot anions from pairing. So fast a quench leaves more disorder than a real glass has, and the composition may really crystallise or unmix.", "cell": "Number 3 of 6. One cell's values scatter about the glass's.", "atoms_in_the_cell": {"Ga": 9, "In": 21, "O": 59, "Sn": 4, "Zn": 6}, "structure": {"method": "A learned potential's quench, last relaxed in r²SCAN+rVV10 by our DFT code.", "cubic_cell_side_angstrom": 10.759, "positions_angstrom": {"Ga": [[0.74, 2.97, 8.26], [2.24, 0.04, 7.97], [8.9, 6.85, 0.47], [3.94, 3.91, 1.62], [9.51, 3.56, 6.03], [4.24, 2.11, 4.78], [0.2, 4.17, 0.78], [8.42, 9.3, 4.91], [1.48, 6.11, 8.88]], "In": [[1.1, 6.55, 5.96], [8.64, 0.65, 7.19], [7.93, 3.46, 1.53], [0.66, 9.65, 5.09], [5.34, 1.12, 8.31], [5.8, 6.04, 9.92], [1.93, 1.33, 2.0], [3.42, 3.06, 9.68], [5.29, 10.04, 5.15], [3.66, 8.24, 8.01], [6.34, 8.04, 2.09], [3.52, 4.64, 6.74], [9.69, 1.34, 3.16], [8.81, 6.3, 7.29], [10.24, 8.89, 8.62], [6.34, 7.08, 5.35], [9.67, 1.19, 10.65], [5.66, 1.07, 1.52], [10.53, 8.97, 1.88], [9.58, 6.03, 3.74], [6.48, 3.92, 6.87]], "O": [[10.56, 2.98, 9.84], [3.47, 0.02, 1.26], [6.16, 9.86, 1.0], [1.52, 9.15, 8.09], [9.11, 7.44, 2.26], [4.74, 3.28, 7.97], [9.88, 0.19, 8.9], [2.29, 3.07, 0.77], [2.03, 4.33, 8.35], [7.62, 1.5, 2.46], [2.05, 0.05, 6.1], [0.05, 0.24, 1.34], [5.32, 7.94, 9.32], [2.65, 7.33, 9.71], [7.21, 5.09, 8.71], [4.93, 1.73, 10.33], [0.39, 7.68, 4.46], [5.34, 5.64, 6.48], [8.46, 7.39, 5.36], [9.68, 10.0, 3.67], [9.91, 4.47, 7.82], [9.16, 5.0, 0.16], [7.05, 6.76, 0.62], [7.94, 2.6, 7.63], [5.82, 3.15, 4.94], [5.69, 6.33, 3.5], [7.01, 10.72, 8.39], [9.73, 9.7, 6.39], [5.41, 8.53, 6.64], [10.7, 2.23, 6.79], [8.89, 2.2, 4.91], [1.69, 10.37, 3.35], [5.71, 3.42, 1.88], [3.12, 5.44, 2.33], [2.08, 1.7, 8.69], [1.66, 8.04, 1.8], [7.38, 0.0, 5.53], [4.67, 0.96, 6.27], [8.1, 4.74, 3.09], [1.1, 5.55, 10.67], [2.71, 6.56, 7.27], [4.14, 4.98, 10.67], [7.89, 2.41, 10.47], [6.74, 8.82, 3.98], [0.42, 4.97, 2.51], [8.33, 7.89, 8.44], [2.65, 5.54, 4.88], [8.11, 4.87, 5.9], [5.01, 0.78, 3.62], [3.84, 8.55, 4.2], [2.76, 3.04, 5.59], [10.0, 8.22, 10.66], [0.05, 4.78, 5.17], [4.23, 7.92, 1.34], [3.92, 10.25, 8.75], [0.1, 6.87, 7.82], [9.98, 2.72, 1.54], [3.3, 2.88, 3.14], [0.83, 2.19, 3.73]], "Sn": [[1.68, 4.09, 3.82], [3.11, 9.26, 2.5], [2.66, 6.59, 0.77], [8.66, 3.77, 9.23]], "Zn": [[6.7, 8.87, 8.25], [1.34, 1.7, 5.58], [4.69, 9.52, 10.53], [3.81, 6.62, 3.8], [6.26, 4.49, 3.6], [7.06, 1.63, 4.39]]}}, "density": {"method": "The volume that VASP's r²SCAN+rVV10 gave after the learned potential's quench.", "known_error": "It was 4% from the measured density (root mean square) in 45 oxide glasses and dense films.", "g_per_cm3": 6.47}, "thermal_conductivity": {"method": "Calculated by the harmonic theory of Allen and Feldman, in r²SCAN+rVV10 without spin, by our plane-wave PAW DFT code. That relaxed the cell's atoms again at its volume, to 0.003 eV/Å, and found its force constants by perturbation theory, at 500 eV and Γ. They were interpolated to 4×4×4 wavevectors, with the long-ranged forces of the Born charges. A mode's diffusivity sums its couplings to the others by the heat flux, and we gave that sum's delta function a Gaussian's standard deviation of 1 meV, which is four spacings of the lower half of the modes. The modes have Bose–Einstein statistics, and the structure is frozen at every temperature. Anharmonicity, the long free paths of sound waves, any electrons' heat and a film's interfaces are left out.", "known_error": "It usually reads low, and it failed its check on films. For about 55 bulk oxide glasses at room temperature, it gave a median 0.8 of the measured value, and 0.65 to 1.1 for eight in ten. About a quarter of those were measured as diffusivities, which we multiplied by our own heat capacities. For 19 oxide and nitride films the median was 0.8 too, but that range was 0.5 to 1.6, and it predicted the changes between one laboratory's films no better than assuming none. In–Zn and In–Ga–Zn oxides read 0.45 to 0.75, and no oxide of Hf or Zr could be checked. Other temperatures are nearly unchecked, and the cold values can be much lower still, as Si₃N₄'s was at 100 K.", "at_300_k_w_per_m_k": 0.807, "along_x_y_and_z_at_300_k_w_per_m_k": [0.751, 0.854, 0.814], "by_temperature_w_per_m_k": {"100 K": 0.456, "150 K": 0.596, "200 K": 0.693, "250 K": 0.76, "300 K": 0.807, "400 K": 0.862, "500 K": 0.893, "600 K": 0.911}}, "dielectric_response": {"method": "Perturbation theory in r²SCAN+rVV10 by our DFT code, on a shifted 2×2×2 mesh, with the ions' part from the harmonic modes at Γ. One soft mode can dominate that part in a cell.", "known_error": "These weren't themselves checked against measurements. In 356 oxide cells both constants were a median 2% above those of a method in VASP, whose static constant erred by about 25% against measured oxides. That one was 1.6 to 1.8 times too high for five of nine films with much La or Zr, and only 0.4 to 0.6 of the four highest measured constants, those of Nb₂O₅, SrTa₂O₆, LaLuO₃ and a bismuth borate.", "electronic_dielectric_constant": 4.37, "static_dielectric_constant": 16.0, "mean_born_charges_e": {"Ga": 3.05, "In": 3.29, "O": -2.12, "Sn": 3.92, "Zn": 2.13}}, "notes_on_the_results": {"remarks": ["1 of the 6 melts showed Bragg peaks at first, and ended amorphous only when cooled again, faster."]}, "run_times": ["r²SCAN+rVV10 relaxation, perturbation theory with a field and Allen–Feldman sums in our DFT code (99 atoms): 887 s on 16 vCPUs (AMD EPYC)."]}